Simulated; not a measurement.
{"formula": "RbSbSeO6", "space_group": "P312", "property": "Bader charges", "method": {"name": "r²SCAN, with Bader's analysis of the density", "program": "our DFT code", "known_error": "In our tests on over 100 crystals, our DFT code's and VASP's mean charges of an element differed by 0.01 e in the median, and by about 0.3 e at most, in perchlorates, where our DFT code's match a calculation with all the electrons."}, "notes": ["A Bader charge is not an oxidation state: in a salt it's usually smaller, and in an alloy it also counts how the atoms share the space.", "Our own script averages the atoms' charges, and gives any maximum of the density on a bond between two like atoms of a non-metal or metalloid to those atoms.", "The values leave out spin–orbit coupling.", "The remaining notes are on the crystal's structure and ground state.", "The gap in r²SCAN is typically 20 to 30% too narrow, by our tests."], "values": {"mean_charges_e": {"Rb": 0.91, "Sb": 3.03, "Se": 2.86, "O": -1.13}, "mean_basin_volumes_Å3": {"Rb": 27.0, "Sb": 9.4, "Se": 6.4, "O": 15.2}}, "structure": {"cell": {"a": 5.065, "c": 6.396}, "sites": [["Rb", "1a", 0, 0, 0], ["Sb", "1d", "1/3", "2/3", 0.5], ["Se", "1f", "2/3", "1/3", 0.5], ["O", "6l", 0.3941, 0.0267, 0.3343]], "relaxed_in": "r²SCAN", "starting_structure": "a calculated one from the Alexandria database"}, "ground_state": {"method": "r²SCAN", "program": "our DFT code", "energy_above_hull_meV_per_atom": 64, "magnetic_order": "none"}, "notes_on_the_results": {"notes": ["The basins leave out 6% of the cell, where the density is under 0.001 electrons per bohr³."]}, "run_times": {"this_property": ["Our DFT code, r²SCAN single point with Bader charges (9 atoms, 294 k-points): 26 s on 4 vCPUs (Intel Xeon)."]}}